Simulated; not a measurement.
{"formula": "MgNi(TeO3)2", "space_group": "C2/c", "property": "orbital make-up of the electronic states", "method": {"name": "r²SCAN+U (U = 2.4 eV on Ni), with Löwdin's projections of the states", "program": "our DFT code", "known_error": "In our tests on eleven compounds of Cr to Ni, VASP's U, which acts on other orbitals than our DFT code's, gave the d states 1 to 9 points more of the valence edge, in one made the lowest empty state another band's, and moved the d states' centre up by up to 0.4 eV and the anion's p down by up to 0.6 in the five where those were compared, while another choice of orbitals often changes a share by 10 to 60% of itself."}, "notes": ["Our DFT code projects the states on free atoms' orbitals, made orthogonal by Löwdin's method, and our own script averages over energy, so counts and shares are approximate.", "A shell's centre is the mean energy of the middle 80% of its filled states, over all its element's atoms, and its marks are the means around their 10% and 90% points. Its count includes its share of the bonds, so a formally empty shell has one too.", "What a shell has below the lowest energy that is counted, as in the 2s bands of N, O and F, is left out, so its count can be short.", "Energies are from the valence-band top, and states are counted down to −12 eV, or −17 for Te 5s. A shell may have gaps between its marks, so its centre is a mean and needn't be a level. Weight in a distant band can pull a mark far out, and the centre too.", "The U lowers the filled states of the shell that it acts on and raises the empty ones, so these figures depend on its size.", "The shares of the highest filled and the lowest empty state are means over any states that are degenerate with them. Those within 0.3 eV can differ, since a flatter band nearby can outweigh that state.", "The rest of the states lies in shells that aren't named, such as most elements' outer s, or in no orbital, as between the atoms. Most metals' empty p shells aren't projected on, so their neighbours' counts and shares take in part of that weight.", "These states are calculated without spin–orbit coupling, which would split Te 5p.", "The remaining notes are on the crystal's structure and ground state.", "In our tests on oxides of divalent Mn or Ni, the gap in r²SCAN with a U was mostly too narrow, by up to 1.8 eV.", "r²SCAN+U can choose the wrong magnetic order, or give one to a crystal that really has none."], "values": {"filled_shells": {"Ni 3d": {"electrons_per_atom": 8.2, "centre_eV": -3.04, "lower_mark_eV": -5.5, "upper_mark_eV": -1.3}, "Te 5s": {"electrons_per_atom": 1.4, "centre_eV": -8.53, "lower_mark_eV": -10.7, "upper_mark_eV": -0.9}, "Te 5p": {"electrons_per_atom": 1.9, "centre_eV": -4.61, "lower_mark_eV": -6.3, "upper_mark_eV": -1.4}, "O 2p": {"electrons_per_atom": 5.1, "centre_eV": -3.06, "lower_mark_eV": -6.3, "upper_mark_eV": -0.9}}, "shares_within_0.3_eV_of_the_valence_band_top_percent": {"O 2p": 72, "Te 5s": 10, "Te 5p": 9, "Ni 3d": 6, "the rest": 3}, "shares_within_0.3_eV_of_the_conduction_band_bottom_percent": {"Ni 3d": 44, "Te 5p": 31, "O 2p": 15, "Te 5s": 2, "the rest": 9}, "shares_of_the_highest_filled_state_percent": {"O 2p": 72, "Te 5s": 10, "Te 5p": 8, "Ni 3d": 7, "the rest": 2}, "shares_of_the_lowest_empty_state_percent": {"Ni 3d": 41, "Te 5p": 32, "O 2p": 15, "Te 5s": 2, "the rest": 10}}, "structure": {"cell": {"a": 9.406, "b": 10.606, "c": 4.995, "beta": 94.17}, "sites": [["Mg", "4e", 0, 0.2295, 0.25], ["Ni", "4e", 0, 0.9235, 0.25], ["Te", "8f", 0.1908, 0.3763, 0.709], ["O", "8f", 0.1066, 0.3539, 0.0324], ["O", "8f", 0.1208, 0.0817, 0.1152], ["O", "8f", 0.1392, 0.2035, 0.5883]], "relaxed_in": "r²SCAN+U (U = 2.4 eV on Ni)", "starting_structure": "a calculated one from the Alexandria database"}, "ground_state": {"method": "r²SCAN+U", "program": "our DFT code", "energy_above_hull_meV_per_atom": 138, "magnetic_order": "antiferromagnetic"}, "run_times": {"this_property": ["Our DFT code, r²SCAN+U single point with density of states (40 atoms, 48 k-points, 392-point k-mesh for the density of states, spin-polarised): 4.4 min on 16 vCPUs (AMD EPYC)."]}}